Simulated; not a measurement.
{"formula": "Sr6P2NS", "space_group": "P2_1/c", "property": "magnetic ground state among collinear orders", "method": {"name": "r²SCAN+rVV10", "program": "dft", "known_error": "On metals with no moment on V to Ni or in an f shell in our tests, it told rightly whether a magnet has a net moment or is an antiferromagnet in 4 of 7, gave moments to 7 of 18 that have no magnetic order, and made weak magnets' moments several times too large. Its competing phases and elements may have used any of our builds. Put on one zero, their energies agreed within 0.13 meV per atom in nine of ten, but about one magnetic run in fifty ended in another state."}, "notes": ["The moments are spins alone, and a site's is that within a sphere whose radius is about 0.4 of its atom's shortest bond.", "A label such as Sr3 counts that element's sites, in the structure's order.", "The polarisation is averaged over about 0.1 eV."], "caution": "Some of these results are doubtful; see the notes after them.", "values": {"magnetic_order": "ferromagnetic", "kind_of_order_is_decided_in_this_method": false, "net_moment_μB_per_formula_unit": 0.99, "magnetisation_T": 0.041, "site_moments_μB": {"Sr3": 0.03}, "spin_polarisation_at_fermi_level_percent": 91, "list_of_orders": [{"order": "parallel spins", "energy_meV_per_magnetic_atom": 0}, {"order": "no moments", "energy_meV_per_magnetic_atom": 17.6}]}, "structure": {"cell": {"a": 7.016, "b": 7.871, "c": 12.436, "beta": 124.57}, "sites": [["Sr", "4e", 0.1017, 0.2069, 0.435], ["Sr", "4e", 0.2368, 0.6738, 0.4361], ["Sr", "4e", 0.3623, 0.0476, 0.2335], ["P", "4e", 0.2076, 0.0944, 0.7486], ["N", "2a", 0, 0, 0], ["S", "2d", 0.5, 0, 0.5]], "relaxed_in": "r²SCAN+rVV10", "starting_structure": "a calculated one from the Alexandria database"}, "ground_state": {"method": "r²SCAN+rVV10", "program": "dft", "energy_above_hull_meV_per_atom": 82}, "notes_on_the_results": {"notes": ["By their coarse meshes of k-points, the list's energies can be several meV off.", "The magnetic order is undecided, since a rougher run with opposed spins, which are slight within the atomic spheres, ended near or below parallel spins and wasn't followed up. The values are for the lowest of the other states. DFT often gives a metal weak moments that the real one lacks, so this one's may not be real.", "No state is clearly lower than this one, of those found from nine collinear starts. The list's distances and energies, per Sr, are from rougher runs with fewer k-points, on the structure relaxed from parallel spins. With the full k-points, and relaxed only where that promised a gain, the best other state lies 17.2 meV per Sr higher. Most of the moment lies outside the spheres of the atoms that count as magnetic, so these energies aren't couplings between those atoms' spins. One rougher run, whose opposed spins are slight within the atomic spheres, ended 2.5 meV per Sr above parallel spins, and isn't counted among the other states. So parallel spins may lead by less or not at all.", "It isn't a half-metal: the minority spin has a gap of 1.60 eV, but the Fermi level lies 0.22 eV above it."]}}